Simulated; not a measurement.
{"formula": "CaIr2Al4", "space_group": "Pnma", "property": "orbital make-up of the electronic states", "method": {"name": "r²SCAN, with Löwdin's projections of the states", "program": "our DFT code", "known_error": "In our tests on 61 crystals, our DFT code and VASP agreed within 0.05 eV on a centre and 1 point on a share nine times in ten, but another choice of orbitals often changes a share by 10 to 60% of itself, and typically moves a centre by 0.1 eV, or by 0.3 for an early metal's d and 0.7 for a metal's p."}, "notes": ["Our DFT code projects the states on free atoms' orbitals, made orthogonal by Löwdin's method, and our own script averages over energy, so counts and shares are approximate.", "A shell's centre is the mean energy of the middle 80% of its filled states, over all its element's atoms, and its marks are the means around their 10% and 90% points. Its count includes its share of the bonds, so a formally empty shell has one too.", "Energies are from the Fermi level, and states are counted down to −12 eV, or −17 for Al 3p. A shell may have gaps between its marks, so its centre is a mean and needn't be a level. Weight in a distant band can pull a mark far out, and the centre too.", "Densities of states are of both spins, and are converged to about 5%, except beside narrow peaks and in dips. Those at the Fermi level are averaged over about 0.1 eV, so beside a steep edge they take in its tail.", "The rest of the states lies in shells that aren't named, such as most elements' outer s, or in no orbital, as between the atoms. Most metals' empty p shells aren't projected on, so their neighbours' counts and shares take in part of that weight.", "The empty d shell of Ca is projected on for the shares, and not for the counts.", "The d shell of Ca is wide enough to take in part of the neighbours' states, so its weight at the Fermi level can be too high.", "These states are calculated without spin–orbit coupling, which would split Ir 5d."], "structure": {"cell": {"a": 17.039, "b": 4.272, "c": 6.661}, "sites": [["Ca", "4c", 0.143, 0.25, 0.0328], ["Ir", "4c", 0.2119, 0.25, 0.5601], ["Ir", "4c", 0.4632, 0.25, 0.7476], ["Al", "4c", 0.0671, 0.25, 0.4879], ["Al", "4c", 0.2964, 0.25, 0.2551], ["Al", "4c", 0.3169, 0.25, 0.8517], ["Al", "4c", 0.4708, 0.25, 0.3635]], "relaxed_in": "r²SCAN", "starting_structure": "a calculated one from the Alexandria database"}, "values": {"filled_shells": {"Ir 5d": {"electrons_per_atom": 8.3, "centre_eV": -2.96, "lower_mark_eV": -4.8, "upper_mark_eV": -1.4}, "Al 3p": {"electrons_per_atom": 2.1, "centre_eV": -3.48, "lower_mark_eV": -7.1, "upper_mark_eV": -0.5}}, "states_at_the_fermi_level_per_eV_per_atom": 0.47, "mean_states_per_eV_per_atom_in_ranges_from_the_fermi_level": {"−1.5 to 0 eV": 0.44, "−0.3 to 0 eV": 0.49, "0 to 0.3 eV": 0.46, "0 to 1.5 eV": 0.41}, "shares_at_the_fermi_level_percent": {"Al 3p": 48, "Ir 5d": 26, "Ca 3d": 14, "the rest": 12}, "states_at_the_fermi_level_per_eV_per_atom_of_its_element": {"Ca 3d": 0.45, "Ir 5d": 0.43, "Al 3p": 0.4}}, "ground_state": {"method": "r²SCAN", "program": "our DFT code", "energy_above_hull_meV_per_atom": 127, "magnetic_order": "none"}, "notes_on_the_results": {"notes": ["Within 1.5 eV of the Fermi level the density of states, per eV and atom and averaged over about 0.1 eV, is highest (0.52) at −0.35 eV. Within 1.5 eV of the Fermi level it is lowest (0.30) at the upper end of that range."]}, "run_times": {"this_property": ["Our DFT code, r²SCAN single point with density of states, 2 runs (28 atoms, 144 k-points, 600-point k-mesh for the density of states): 2.1 to 2.5 min each on 16 vCPUs (Intel Xeon).", "Of these, the runs added for the analysis of the shells (methods run: r²SCAN) used 39 vCPU-minutes.", "Of these, the runs added for the analysis of the Fermi level (methods run: r²SCAN) used 34 vCPU-minutes.", "A calculation may also rest on runs that weren't added for it."]}}